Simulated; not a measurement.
{"material": "P4₂/mnm MoO₂(001) on Fd-3m TiW(100) [bcc (100)]", "family": "joints between two conductors", "design": {"substrate": "TiW", "film": "MoO2 P4_2/mnm", "fit": 1}, "method": "One abrupt interface between two stoichiometric slabs in vacuum, at 0 K, with the film strained to the substrate. Indices are on the axes of each space group's standard setting. Each crystal was relaxed beforehand in r²SCAN+rVV10 in VASP. The learned potential PET-MAD ranked its faces and endings, and with D3 chose the arrangement, and but for magnetic metals and some other magnets set the film's thinning and inner displacements and each slab's far face, which DFT holds as they are. r²SCAN+rVV10 in our DFT code (PAW, 480 eV, dipole correction) relaxed up to 6 Å on each side of the interface, and the same atoms of each slab alone, for up to three pairs of endings. The values are those of the pair with the highest work of separation less the cost of its two cuts, which is the potential's less what the bare slabs gain in DFT.", "check_against_measurements": {"summary": "The works were compared with published values for 30 pairs. The 6 pairs of solid elements, whose values rest on estimated surface energies, were 0.27 J/m² off (root mean square), but the 24 of a metal on a carbide, nitride or boride, mostly measured as liquid drops and then raised by 28% (the median by which the solid metals' calculated surface energies exceed their liquids' measured surface tensions), were 1.3 J/m² too high on average, and their differences hardly beat predicting none (1.15 against 1.26 J/m²). The work functions of 41 faces, nearly all of elements, were 0.31 eV off, and 0.11 eV too low on average. Works between other compounds, and the distance, are unchecked. About a fifth of the library was added after this comparison: most of its magnets, ordered alloys and semimetals, every crystal of over 24 atoms, and those with Pr, Nd or a noble gas.", "properties": {"work of separation": {"bar": "missed, with an error in a change of 1.18 J/m², against a bar of 0.45 and 1.44 for predicting no change", "least_change_taken_as_resolved": "1.45 J/m²"}, "contact potential": {"bar": "missed, with an error in a change of 0.41 eV, against a bar of 0.30 and 0.82 for predicting no change", "least_change_taken_as_resolved": "0.45 eV"}}}, "warnings": ["MoO₂ is taken to have no magnetic order, and so has no spin here, whether or not r²SCAN would give it a moment.", "TiW is a small ordered cell, which stands for a crystal whose mixed atoms are usually disordered.", "Nothing tests how far the two crystals would react in time, or whether this interface could be grown. Other faces, endings or oxygen contents can give very different values."], "caution": "Some of these results are doubtful; see the notes after them.", "substrate": {"formula": "TiW", "space_group": "Fd-3m", "lattice_lengths_A": [6.341, 6.341, 6.341], "face": "(100)", "cells_in_the_ending": 1, "outer_planes_before_relaxing": "TiW, TiW at 1.6 Å", "on_the_relaxed_bare_face": "each element's outermost atom lies at a depth of 0.0 Å for Ti and 0.2 Å for W", "bare_work_function_eV": 3.84}, "film": {"formula": "MoO2", "space_group": "P4_2/mnm", "lattice_lengths_A": [4.912, 4.912, 2.706], "face": "(001)", "cells_in_the_ending": 1, "outer_planes_before_relaxing": "MoO₂, MoO₂ at 1.4 Å, MoO₂ at 2.7 Å", "on_the_relaxed_bare_face": "each element's outermost atom lies at a depth of 0.0 Å for O and 0.2 Å for Mo", "note": "The lattice lengths are the unstrained crystal's, and the bare levels the strained film's.", "bare_work_function_eV": 4.46}, "fit": "4 cells of MoO₂(001) on 5 of TiW(100), with [010] along [01-3], in 100.5 Å² and 188 atoms; the film is strained by +2.1% and +2.1% in the plane and −1.2% along its normal", "values": {"work_of_separation_J_per_m2": 3.97, "shortest_distance_across_A": 1.86, "contact_potential_eV": 0.62}, "standard_errors": {}, "definitions": {"work_of_separation_J_per_m2": "The energy to part the interface into two relaxed slabs, with the film still strained.", "shortest_distance_across_A": "The shortest distance between an atom of the substrate and one of the film.", "contact_potential_eV": "The film's work function less the substrate's, on the bare faces that join."}, "search": ["the learned potential PET-MAD, with D3's dispersion, relaxed 32 placings, and has a work of separation of 4.14 J/m² for this one", "TiW ends, before relaxing and in one cell of its face, in TiW, TiW at 1.6 Å", "MoO₂ ends, before relaxing and in one cell of its face, in MoO₂, MoO₂ at 1.4 Å, MoO₂ at 2.7 Å", "TiW's indices are on its ordered cell's axes, and its (100) is the (100) face of its parent bcc"], "other_endings": [], "bonding": "shortest distance across 1.86 Å (O–Ti, the film's atom first); contacts within 1.17 times their covalent radii and 0.7 Å of both atoms' shortest: O–Ti 10.9 per nm² at 1.86–2.17 Å, O–W 7.0 per nm² at 2.03–2.31 Å, Mo–W 5.0 per nm² at 2.42–2.96 Å, Mo–Ti 4.0 per nm² at 2.42–3.03 Å", "structure": {"cell_A": [[4.484, 8.968, 0.0], [-8.968, 4.484, 0.0], [0.0, 0.0, 38.4]], "symbols": "Ti W Ti W Ti W Ti W Ti W Ti W Ti W Ti W Ti W Ti W Ti W Ti W Ti W Ti W Ti W Ti W Ti W Ti W Ti W Ti W Ti W Ti W Ti W Ti W Ti W Ti W Ti W Ti W Ti W Ti W Ti W Ti W Ti W Ti W Ti W Ti W Ti W Ti W Ti W Ti W Mo O O Mo O O Mo O O Mo O O Mo O O Mo O O Mo O O Mo O O Mo O O Mo O O Mo O O Mo O O Mo O O Mo O O Mo O O Mo O O Mo O O Mo O O Mo O O Mo O O Mo O O Mo O O Mo O O Mo O O Mo O O Mo O O Mo O O Mo O O Mo O O Mo O O Mo O O Mo O O Mo O O Mo O O Mo O O Mo O O", "substrate_atoms": 80, "positions_from_the_learned_potential_A": [[-2.24, 4.48, 7.46], [-4.48, 6.73, 7.71], [-2.24, 6.72, 9.04], [-4.48, 4.48, 9.06], [-4.49, 6.73, 10.63], [-2.24, 4.48, 10.67], [-4.48, 4.48, 12.24], [-2.24, 6.73, 12.24], [-2.23, 4.49, 13.81], [-4.5, 6.75, 13.81], [-2.25, 6.73, 15.38], [-4.49, 4.5, 15.35], [-4.6, 6.74, 16.93], [-2.23, 4.53, 16.87], [-4.56, 4.67, 18.85], [-2.48, 6.68, 18.43], [-2.24, 8.97, 7.46], [-4.48, 11.21, 7.71], [-2.24, 11.21, 9.04], [-4.48, 8.97, 9.06], [-4.49, 11.21, 10.63], [-2.24, 8.97, 10.67], [-4.48, 8.97, 12.24], [-2.24, 11.21, 12.24], [-2.24, 8.98, 13.82], [-4.49, 11.22, 13.81], [-2.26, 11.22, 15.41], [-4.5, 9.03, 15.43], [-4.43, 11.47, 17.11], [-2.22, 8.96, 16.9], [-4.27, 9.1, 18.53], [-1.98, 11.2, 18.54], [-6.72, 4.48, 7.46], [-0.0, 2.24, 7.71], [-6.73, 6.72, 9.04], [-4.48, 13.45, 9.06], [-0.0, 2.24, 10.63], [-6.73, 4.48, 10.67], [-0.0, 0.0, 12.24], [-6.73, 6.73, 12.24], [-6.71, 4.49, 13.79], [0.01, 2.24, 13.81], [-6.75, 6.76, 15.45], [4.47, 8.96, 15.33], [0.02, 2.0, 17.08], [-6.69, 4.47, 16.89], [3.0, 9.66, 20.27], [-6.79, 6.6, 18.55], [-6.72, 8.97, 7.46], [-0.0, 6.73, 7.71], [2.24, 6.72, 9.04], [0.0, 4.48, 9.06], [-0.0, 6.73, 10.63], [-6.73, 8.97, 10.67], [0.0, 4.48, 12.24], [2.24, 6.73, 12.24], [2.24, 4.5, 13.84], [0.02, 6.71, 13.83], [2.26, 6.71, 15.5], [0.04, 4.47, 15.43], [-0.05, 6.64, 17.04], [2.25, 4.52, 17.11], [0.11, 4.32, 18.88], [2.2, 6.77, 18.6], [2.25, 8.97, 7.46], [-0.0, 11.21, 7.71], [-2.24, 2.24, 9.04], [0.0, 8.97, 9.06], [-0.0, 11.21, 10.63], [2.24, 8.97, 10.67], [-0.0, 8.97, 12.24], [-2.24, 2.24, 12.24], [2.21, 8.94, 13.81], [-0.0, 11.2, 13.81], [-2.21, 2.22, 15.36], [0.01, 8.94, 15.42], [-4.44, 2.29, 16.95], [2.21, 8.94, 16.99], [-0.05, 8.85, 18.73], [-2.17, 2.35, 18.25], [-5.89, 8.87, 30.7], [-0.92, 10.53, 30.94], [-4.14, 9.46, 30.93], [-2.53, 9.99, 29.6], [-1.9, 8.13, 29.58], [-3.15, 11.87, 29.58], [-5.89, 8.87, 28.27], [-1.04, 10.49, 28.29], [-4.01, 9.5, 28.29], [-2.53, 9.99, 27.08], [-1.89, 8.09, 26.91], [-3.17, 11.9, 26.91], [-5.89, 8.88, 25.52], [-1.05, 10.49, 25.52], [-4.01, 9.5, 25.52], [-2.54, 10.03, 24.12], [-1.93, 8.15, 24.21], [-3.11, 11.89, 24.2], [-5.91, 8.85, 23.01], [-1.03, 10.46, 22.83], [-4.08, 9.56, 22.89], [-2.61, 10.0, 21.66], [-1.9, 8.07, 21.53], [-3.06, 11.98, 21.45], [-6.07, 8.79, 20.16], [-1.2, 10.13, 20.07], [-4.06, 9.46, 20.32], [-8.14, 4.39, 30.7], [-3.17, 6.05, 30.94], [-6.38, 4.98, 30.93], [-4.77, 5.51, 29.6], [-4.15, 3.64, 29.58], [-5.39, 7.38, 29.58], [-8.13, 4.39, 28.27], [-3.29, 6.0, 28.29], [-6.25, 5.02, 28.29], [-4.77, 5.51, 27.08], [-4.13, 3.61, 26.91], [-5.41, 7.41, 26.91], [-8.13, 4.39, 25.52], [-3.29, 6.0, 25.52], [-6.25, 5.02, 25.52], [-4.77, 5.51, 24.14], [-4.18, 3.64, 24.21], [-5.37, 7.38, 24.22], [-8.12, 4.38, 23.0], [-3.23, 5.99, 22.83], [-6.3, 5.1, 22.83], [-4.77, 5.57, 21.66], [-4.25, 3.58, 21.51], [-5.39, 7.46, 21.53], [-7.76, 3.97, 19.62], [-3.41, 5.85, 20.05], [-6.11, 5.25, 20.05], [-1.41, 6.63, 30.7], [3.56, 8.29, 30.94], [0.35, 7.22, 30.93], [1.95, 7.75, 29.6], [2.58, 5.88, 29.58], [1.33, 9.63, 29.58], [-1.41, 6.63, 28.27], [3.44, 8.24, 28.29], [0.47, 7.26, 28.29], [1.96, 7.75, 27.08], [2.59, 5.85, 26.91], [1.32, 9.66, 26.91], [-1.41, 6.63, 25.52], [3.43, 8.25, 25.52], [0.48, 7.26, 25.52], [1.96, 7.74, 24.14], [2.53, 5.86, 24.23], [1.36, 9.64, 24.19], [-1.44, 6.73, 23.03], [3.53, 8.1, 22.9], [0.46, 7.3, 22.83], [2.06, 7.64, 21.66], [2.48, 5.72, 21.53], [1.47, 9.78, 21.49], [-1.05, 6.73, 20.36], [3.54, 7.83, 20.0], [0.76, 7.55, 20.07], [-3.65, 2.15, 30.7], [1.32, 3.81, 30.94], [-1.89, 2.74, 30.93], [-0.29, 3.27, 29.6], [0.34, 1.4, 29.58], [-0.91, 5.14, 29.58], [-3.65, 2.15, 28.27], [1.2, 3.76, 28.29], [-1.77, 2.77, 28.29], [-0.29, 3.27, 27.08], [0.35, 1.37, 26.91], [-0.92, 5.17, 26.91], [-3.65, 2.15, 25.52], [1.19, 3.76, 25.52], [-1.76, 2.78, 25.52], [-0.3, 3.28, 24.11], [0.3, 1.38, 24.19], [-0.89, 5.17, 24.13], [-3.67, 2.17, 23.0], [1.22, 3.66, 22.82], [-1.83, 2.87, 22.85], [-0.28, 3.12, 21.63], [0.01, 1.13, 21.48], [-0.47, 4.93, 20.8], [-3.94, 2.24, 20.02], [1.18, 3.16, 20.1], [-1.76, 2.71, 20.2]], "relaxed_positions_A": [[-2.24, 4.48, 7.46], [-4.48, 6.73, 7.71], [-2.24, 6.72, 9.04], [-4.48, 4.48, 9.06], [-4.49, 6.73, 10.63], [-2.24, 4.48, 10.67], [-4.48, 4.48, 12.24], [-2.24, 6.73, 12.24], [-2.23, 4.48, 13.81], [-4.49, 6.75, 13.8], [-2.22, 6.73, 15.4], [-4.49, 4.5, 15.35], [-4.61, 6.73, 16.94], [-2.22, 4.52, 16.85], [-4.62, 4.68, 18.89], [-2.51, 6.62, 18.42], [-2.24, 8.97, 7.46], [-4.48, 11.21, 7.71], [-2.24, 11.21, 9.04], [-4.48, 8.97, 9.06], [-4.49, 11.21, 10.63], [-2.24, 8.97, 10.67], [-4.48, 8.97, 12.24], [-2.24, 11.21, 12.24], [-2.23, 8.97, 13.83], [-4.49, 11.21, 13.83], [-2.24, 11.2, 15.42], [-4.49, 9.01, 15.42], [-4.43, 11.39, 17.08], [-2.21, 8.95, 16.89], [-4.23, 9.07, 18.51], [-2.0, 11.23, 18.52], [-6.72, 4.48, 7.46], [-0.0, 2.24, 7.71], [-6.73, 6.72, 9.04], [-4.48, 13.45, 9.06], [-0.0, 2.24, 10.63], [-6.73, 4.48, 10.67], [0.0, 0.0, 12.24], [-6.73, 6.73, 12.24], [-6.72, 4.49, 13.83], [0.02, 2.25, 13.81], [-6.75, 6.79, 15.44], [4.49, 8.94, 15.35], [0.04, 2.06, 17.06], [-6.7, 4.48, 16.88], [2.96, 9.69, 20.39], [-6.83, 6.64, 18.59], [-6.72, 8.97, 7.46], [-0.0, 6.73, 7.71], [2.24, 6.72, 9.04], [0.0, 4.48, 9.06], [-0.0, 6.73, 10.63], [-6.73, 8.97, 10.67], [0.0, 4.48, 12.24], [2.24, 6.73, 12.24], [2.23, 4.52, 13.86], [0.01, 6.72, 13.82], [2.23, 6.73, 15.51], [0.04, 4.48, 15.43], [-0.03, 6.65, 17.09], [2.25, 4.51, 17.08], [0.12, 4.35, 18.89], [2.24, 6.74, 18.57], [2.25, 8.97, 7.46], [-0.0, 11.21, 7.71], [-2.24, 2.24, 9.04], [0.0, 8.97, 9.06], [-0.0, 11.21, 10.63], [2.24, 8.97, 10.67], [0.0, 8.97, 12.24], [-2.24, 2.24, 12.24], [2.23, 8.94, 13.83], [0.0, 11.21, 13.79], [-2.19, 2.2, 15.36], [0.02, 8.96, 15.43], [-4.41, 2.33, 16.97], [2.26, 8.95, 17.0], [0.03, 8.98, 18.77], [-2.14, 2.35, 18.25], [-5.93, 8.86, 30.7], [-0.96, 10.51, 30.93], [-4.17, 9.45, 30.92], [-2.57, 9.98, 29.59], [-1.94, 8.11, 29.57], [-3.19, 11.85, 29.58], [-5.93, 8.86, 28.27], [-1.08, 10.47, 28.29], [-4.05, 9.48, 28.29], [-2.57, 9.97, 27.08], [-1.93, 8.08, 26.91], [-3.2, 11.88, 26.9], [-5.93, 8.86, 25.51], [-1.09, 10.47, 25.51], [-4.04, 9.48, 25.51], [-2.58, 10.01, 24.12], [-1.97, 8.12, 24.22], [-3.15, 11.87, 24.2], [-5.95, 8.82, 23.01], [-1.07, 10.44, 22.84], [-4.11, 9.53, 22.89], [-2.66, 10.02, 21.66], [-1.94, 8.07, 21.55], [-3.1, 11.99, 21.46], [-6.02, 8.74, 20.11], [-1.22, 10.19, 20.08], [-4.08, 9.46, 20.33], [-8.18, 4.37, 30.7], [-3.21, 6.03, 30.93], [-6.42, 4.96, 30.92], [-4.81, 5.49, 29.59], [-4.18, 3.62, 29.57], [-5.43, 7.36, 29.58], [-8.17, 4.37, 28.27], [-3.32, 5.98, 28.29], [-6.29, 5.0, 28.29], [-4.81, 5.49, 27.08], [-4.17, 3.59, 26.91], [-5.45, 7.4, 26.9], [-8.17, 4.37, 25.51], [-3.33, 5.99, 25.51], [-6.29, 5.0, 25.51], [-4.8, 5.5, 24.16], [-4.21, 3.62, 24.23], [-5.4, 7.36, 24.24], [-8.14, 4.37, 23.0], [-3.27, 5.95, 22.86], [-6.33, 5.08, 22.87], [-4.8, 5.52, 21.67], [-4.32, 3.57, 21.61], [-5.4, 7.4, 21.58], [-7.84, 3.98, 19.57], [-3.41, 5.78, 20.07], [-6.16, 5.23, 20.06], [-1.45, 6.61, 30.7], [3.52, 8.27, 30.93], [0.31, 7.2, 30.92], [1.91, 7.73, 29.59], [2.54, 5.87, 29.57], [1.29, 9.61, 29.58], [-1.45, 6.61, 28.27], [3.4, 8.23, 28.29], [0.43, 7.24, 28.29], [1.92, 7.73, 27.08], [2.55, 5.83, 26.91], [1.28, 9.64, 26.9], [-1.45, 6.62, 25.51], [3.39, 8.23, 25.51], [0.44, 7.24, 25.51], [1.92, 7.72, 24.16], [2.5, 5.84, 24.23], [1.31, 9.6, 24.21], [-1.47, 6.69, 23.07], [3.47, 8.09, 22.9], [0.41, 7.24, 22.86], [2.03, 7.59, 21.69], [2.45, 5.68, 21.54], [1.49, 9.69, 21.59], [-1.09, 6.8, 20.38], [3.48, 7.87, 20.02], [0.72, 7.59, 20.1], [-3.69, 2.13, 30.7], [1.28, 3.79, 30.93], [-1.93, 2.72, 30.92], [-0.33, 3.25, 29.59], [0.3, 1.38, 29.57], [-0.95, 5.12, 29.58], [-3.69, 2.13, 28.27], [1.16, 3.74, 28.29], [-1.81, 2.76, 28.29], [-0.32, 3.25, 27.08], [0.31, 1.35, 26.91], [-0.96, 5.15, 26.9], [-3.69, 2.13, 25.51], [1.15, 3.74, 25.51], [-1.8, 2.76, 25.51], [-0.34, 3.27, 24.11], [0.25, 1.36, 24.2], [-0.94, 5.14, 24.2], [-3.72, 2.14, 23.01], [1.18, 3.64, 22.84], [-1.88, 2.85, 22.87], [-0.34, 3.15, 21.64], [0.01, 1.18, 21.51], [-0.5, 4.98, 20.73], [-4.0, 2.32, 19.96], [1.16, 3.2, 20.12], [-1.86, 2.73, 20.25]], "largest_force_eV_per_A": 0.054}, "notes_on_the_results": {"warnings": ["The joined cell has rearranged, moving an atom of Ti in TiW by 2.5 Å, and another search could end elsewhere."]}, "run_times": ["structure search with the learned potential PET-MAD and D3 (188 atoms): 691 s on 16 vCPUs (AMD EPYC).", "r²SCAN+rVV10 relaxation of a slab in our DFT code, 3 runs (80 to 188 atoms): 130 to 923 s each on 16 vCPUs (AMD EPYC).", "r²SCAN+rVV10 single point of a slab in our DFT code (188 atoms): 236 s on 60 vCPUs (AMD EPYC).", "r²SCAN+rVV10 single point of a slab in our DFT code, 2 runs (80 to 108 atoms): 176 to 178 s each on 16 vCPUs (AMD EPYC)."]}